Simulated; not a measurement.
{"series": "the reactions of one bond (at Al6–O86, one of the stack's own Al–O bonds) in a stack of amorphous Al₂O₃ on amorphous SiO₂, by the reagent", "what_changes": "the reagent", "about": "These values are gathered from the members' own records, and the series may have further members that aren't given here. A pair of members is compared in the methods that have both. The methods disagree on it if two put it in opposite orders, each by more than any stated margin, and it's otherwise too close to tell if one is within that margin. Signs are counted likewise. A percentage is null where the mean size is within the margin. Agreement between methods doesn't show that they're right.", "quantities": [{"quantity": "the barrier from the start, in eV", "methods_and_checks": ["Plane-wave PAW DFT, with waves that fade out about a cutoff of 510 eV and end at 561, the one k-point (¼, ¼, ¼) and 0.01 eV of Gaussian smearing. A learned potential proposed each route, and r²SCAN and HSE06 each relaxed its ends and its elastic band, unless a member's note says otherwise. The other hybrids are single points on HSE06's path, and the other functionals on r²SCAN's. Each member has its own lowest route, so the partner atoms can differ, as well as what the series changes. A route has a start and an end. Each is this route's own local minimum, with the reactants or the products side by side, and their lowest form can lie well under it. Against 10 measured activation energies of H₂'s reaction with dangling bonds and of the H's loss, with zero-point terms, HSE06 was 0.35 eV off on average (16% of their size). That missed our marks, but beat predicting no change between like cases. The others' mean misses were: HISS 0.36 eV (17%), r²SCAN 0.39 eV (18%). At the Si and Ge of a channel, its barriers counted from H₂ in the gas were on average 0.33 eV too low (21%), and its energies to free an H atom 0.48 eV too high (18%). Some of the measured barriers count from H₂ dissolved in the oxide, which could move that first error by 0.1 eV (6%) either way. Those are all in Si, SiGe, SiC or SiO₂, and no other material's, passivant's or step's energy was checked."], "members": [{"member": "H₂", "note": "The step is Al–O + H₂ → Al–H + H–O.", "HSE06": 1.91, "HISS": 1.99, "r²SCAN": 2.02, "r²SCAN+rVV10": 2.07, "RPBE": 1.95}, {"member": "H₂O", "note": "The step is Al–O + H₂O → Al–OH + H–O. In HSE06 and r²SCAN the step between the relaxed ends differs from its name, as O116–H238 also breaks. In HSE06 and r²SCAN the program warned that an end may lie above its minimum, which would make the barrier from it too low. In HSE06 the path passes a well of at least 0.51 eV, so it is more than one step, and only one of its tops was climbed. In HSE06 the path dips at least 0.51 eV under its end on that side of the top, so the barrier from that dip is higher. In r²SCAN the path passes a well of at least 0.54 eV, so it is more than one step, and only one of its tops was climbed. In r²SCAN the path dips at least 0.54 eV under its end on that side of the top, so the barrier from that dip is higher.", "HSE06": 1.19, "HISS": 1.23, "r²SCAN": 1.17, "r²SCAN+rVV10": 1.17, "RPBE": 1.08}], "agreement": {"margin": 0.05, "all methods": {"on_each_member's_sign": {"agree": 2, "disagree": 0}, "on_each_pair's_order": {"agree": 1, "disagree": 0}}, "HISS against HSE06": {"on_each_member's_sign": {"agree": 2, "disagree": 0}, "on_each_pair's_order": {"agree": 1, "disagree": 0}, "mean_difference": 0.06, "mean_absolute_difference_as_percent_of_the_mean_size": 3.9, "mean_absolute_difference_in_changes_between_members_as_percent_of_their_mean_size": 5.6}, "r²SCAN against HSE06": {"on_each_member's_sign": {"agree": 2, "disagree": 0}, "on_each_pair's_order": {"agree": 1, "disagree": 0}, "mean_difference": 0.045, "mean_absolute_difference_as_percent_of_the_mean_size": 4.2, "mean_absolute_difference_in_changes_between_members_as_percent_of_their_mean_size": 18.1}, "r²SCAN+rVV10 against HSE06": {"on_each_member's_sign": {"agree": 2, "disagree": 0}, "on_each_pair's_order": {"agree": 1, "disagree": 0}, "mean_difference": 0.07, "mean_absolute_difference_as_percent_of_the_mean_size": 5.8, "mean_absolute_difference_in_changes_between_members_as_percent_of_their_mean_size": 25.0}, "RPBE against HSE06": {"on_each_member's_sign": {"agree": 2, "disagree": 0}, "on_each_pair's_order": {"agree": 1, "disagree": 0}, "mean_difference": -0.035, "mean_absolute_difference_as_percent_of_the_mean_size": 4.8, "mean_absolute_difference_in_changes_between_members_as_percent_of_their_mean_size": 20.8}}}, {"quantity": "the reverse barrier, in eV", "methods_and_checks": ["Plane-wave PAW DFT, with waves that fade out about a cutoff of 510 eV and end at 561, the one k-point (¼, ¼, ¼) and 0.01 eV of Gaussian smearing. A learned potential proposed each route, and r²SCAN and HSE06 each relaxed its ends and its elastic band, unless a member's note says otherwise. The other hybrids are single points on HSE06's path, and the other functionals on r²SCAN's. Each member has its own lowest route, so the partner atoms can differ, as well as what the series changes. A route has a start and an end. Each is this route's own local minimum, with the reactants or the products side by side, and their lowest form can lie well under it. Against 10 measured activation energies of H₂'s reaction with dangling bonds and of the H's loss, with zero-point terms, HSE06 was 0.35 eV off on average (16% of their size). That missed our marks, but beat predicting no change between like cases. The others' mean misses were: HISS 0.36 eV (17%), r²SCAN 0.39 eV (18%). At the Si and Ge of a channel, its barriers counted from H₂ in the gas were on average 0.33 eV too low (21%), and its energies to free an H atom 0.48 eV too high (18%). Some of the measured barriers count from H₂ dissolved in the oxide, which could move that first error by 0.1 eV (6%) either way. Those are all in Si, SiGe, SiC or SiO₂, and no other material's, passivant's or step's energy was checked."], "members": [{"member": "H₂", "note": "The step is Al–O + H₂ → Al–H + H–O.", "HSE06": 0.74, "HISS": 0.76, "r²SCAN": 0.67, "r²SCAN+rVV10": 0.66, "RPBE": 0.82}, {"member": "H₂O", "note": "The step is Al–O + H₂O → Al–OH + H–O. In HSE06 and r²SCAN the step between the relaxed ends differs from its name, as O116–H238 also breaks. In HSE06 and r²SCAN the program warned that an end may lie above its minimum, which would make the barrier from it too low. In HSE06 the path passes a well of at least 0.51 eV, so it is more than one step, and only one of its tops was climbed. In HSE06 the path dips at least 0.51 eV under its end on that side of the top, so the barrier from that dip is higher. In r²SCAN the path passes a well of at least 0.54 eV, so it is more than one step, and only one of its tops was climbed. In r²SCAN the path dips at least 0.54 eV under its end on that side of the top, so the barrier from that dip is higher.", "HSE06": 0.3, "HISS": 0.3, "r²SCAN": 0.22, "r²SCAN+rVV10": 0.16, "RPBE": 0.53}], "agreement": {"margin": 0.05, "all methods": {"on_each_member's_sign": {"agree": 2, "disagree": 0}, "on_each_pair's_order": {"agree": 1, "disagree": 0}}, "HISS against HSE06": {"on_each_member's_sign": {"agree": 2, "disagree": 0}, "on_each_pair's_order": {"agree": 1, "disagree": 0}, "mean_difference": 0.01, "mean_absolute_difference_as_percent_of_the_mean_size": 1.9, "mean_absolute_difference_in_changes_between_members_as_percent_of_their_mean_size": 4.5}, "r²SCAN against HSE06": {"on_each_member's_sign": {"agree": 2, "disagree": 0}, "on_each_pair's_order": {"agree": 1, "disagree": 0}, "mean_difference": -0.075, "mean_absolute_difference_as_percent_of_the_mean_size": 14.4, "mean_absolute_difference_in_changes_between_members_as_percent_of_their_mean_size": 2.3}, "r²SCAN+rVV10 against HSE06": {"on_each_member's_sign": {"agree": 2, "disagree": 0}, "on_each_pair's_order": {"agree": 1, "disagree": 0}, "mean_difference": -0.11, "mean_absolute_difference_as_percent_of_the_mean_size": 21.2, "mean_absolute_difference_in_changes_between_members_as_percent_of_their_mean_size": 13.6}, "RPBE against HSE06": {"on_each_member's_sign": {"agree": 2, "disagree": 0}, "on_each_pair's_order": {"agree": 1, "disagree": 0}, "mean_difference": 0.155, "mean_absolute_difference_as_percent_of_the_mean_size": 29.8, "mean_absolute_difference_in_changes_between_members_as_percent_of_their_mean_size": 34.1}}}, {"quantity": "the reaction energy, in eV", "methods_and_checks": ["Plane-wave PAW DFT, with waves that fade out about a cutoff of 510 eV and end at 561, the one k-point (¼, ¼, ¼) and 0.01 eV of Gaussian smearing. A learned potential proposed each route, and r²SCAN and HSE06 each relaxed its ends and its elastic band, unless a member's note says otherwise. The other hybrids are single points on HSE06's path, and the other functionals on r²SCAN's. Each member has its own lowest route, so the partner atoms can differ, as well as what the series changes. A route has a start and an end. Each is this route's own local minimum, with the reactants or the products side by side, and their lowest form can lie well under it. Against 10 measured activation energies of H₂'s reaction with dangling bonds and of the H's loss, with zero-point terms, HSE06 was 0.35 eV off on average (16% of their size). That missed our marks, but beat predicting no change between like cases. The others' mean misses were: HISS 0.36 eV (17%), r²SCAN 0.39 eV (18%). At the Si and Ge of a channel, its barriers counted from H₂ in the gas were on average 0.33 eV too low (21%), and its energies to free an H atom 0.48 eV too high (18%). Some of the measured barriers count from H₂ dissolved in the oxide, which could move that first error by 0.1 eV (6%) either way. Those are all in Si, SiGe, SiC or SiO₂, and no other material's, passivant's or step's energy was checked."], "members": [{"member": "H₂", "note": "The step is Al–O + H₂ → Al–H + H–O.", "HSE06": 1.16, "HISS": 1.23, "r²SCAN": 1.35, "r²SCAN+rVV10": 1.41, "RPBE": 1.13}, {"member": "H₂O", "note": "The step is Al–O + H₂O → Al–OH + H–O. In HSE06 and r²SCAN the step between the relaxed ends differs from its name, as O116–H238 also breaks. In HSE06 and r²SCAN the program warned that an end may lie above its minimum, which would make the barrier from it too low. In HSE06 the path passes a well of at least 0.51 eV, so it is more than one step, and only one of its tops was climbed. In HSE06 the path dips at least 0.51 eV under its end on that side of the top, so the barrier from that dip is higher. In r²SCAN the path passes a well of at least 0.54 eV, so it is more than one step, and only one of its tops was climbed. In r²SCAN the path dips at least 0.54 eV under its end on that side of the top, so the barrier from that dip is higher.", "HSE06": 0.89, "HISS": 0.93, "r²SCAN": 0.95, "r²SCAN+rVV10": 1.0, "RPBE": 0.55}], "agreement": {"margin": 0.05, "all methods": {"on_each_member's_sign": {"agree": 2, "disagree": 0}, "on_each_pair's_order": {"agree": 1, "disagree": 0}}, "HISS against HSE06": {"on_each_member's_sign": {"agree": 2, "disagree": 0}, "on_each_pair's_order": {"agree": 1, "disagree": 0}, "mean_difference": 0.055, "mean_absolute_difference_as_percent_of_the_mean_size": 5.4, "mean_absolute_difference_in_changes_between_members_as_percent_of_their_mean_size": 11.1}, "r²SCAN against HSE06": {"on_each_member's_sign": {"agree": 2, "disagree": 0}, "on_each_pair's_order": {"agree": 1, "disagree": 0}, "mean_difference": 0.125, "mean_absolute_difference_as_percent_of_the_mean_size": 12.2, "mean_absolute_difference_in_changes_between_members_as_percent_of_their_mean_size": 48.1}, "r²SCAN+rVV10 against HSE06": {"on_each_member's_sign": {"agree": 2, "disagree": 0}, "on_each_pair's_order": {"agree": 1, "disagree": 0}, "mean_difference": 0.18, "mean_absolute_difference_as_percent_of_the_mean_size": 17.6, "mean_absolute_difference_in_changes_between_members_as_percent_of_their_mean_size": 51.9}, "RPBE against HSE06": {"on_each_member's_sign": {"agree": 2, "disagree": 0}, "on_each_pair's_order": {"agree": 1, "disagree": 0}, "mean_difference": -0.185, "mean_absolute_difference_as_percent_of_the_mean_size": 18.0, "mean_absolute_difference_in_changes_between_members_as_percent_of_their_mean_size": 114.8}}}, {"quantity": "the top's height over the separated reactants, with the site neutral, any molecule in the gas and any carrier at the band edge of amorphous Al₂O₃, in eV", "methods_and_checks": ["Plane-wave PAW DFT, with waves that fade out about a cutoff of 510 eV and end at 561, the one k-point (¼, ¼, ¼) and 0.01 eV of Gaussian smearing. A learned potential proposed each route, and r²SCAN and HSE06 each relaxed its ends and its elastic band, unless a member's note says otherwise. The other hybrids are single points on HSE06's path, and the other functionals on r²SCAN's. Each member has its own lowest route, so the partner atoms can differ, as well as what the series changes. A route has a start and an end. Each is this route's own local minimum, with the reactants or the products side by side, and their lowest form can lie well under it. Against 10 measured activation energies of H₂'s reaction with dangling bonds and of the H's loss, with zero-point terms, HSE06 was 0.35 eV off on average (16% of their size). That missed our marks, but beat predicting no change between like cases. The others' mean misses were: HISS 0.36 eV (17%), r²SCAN 0.39 eV (18%). At the Si and Ge of a channel, its barriers counted from H₂ in the gas were on average 0.33 eV too low (21%), and its energies to free an H atom 0.48 eV too high (18%). Some of the measured barriers count from H₂ dissolved in the oxide, which could move that first error by 0.1 eV (6%) either way. Those are all in Si, SiGe, SiC or SiO₂, and no other material's, passivant's or step's energy was checked."], "members": [{"member": "H₂", "note": "The step is Al–O + H₂ → Al–H + H–O.", "HSE06": 2.16, "HISS": 2.2, "r²SCAN": 2.2, "r²SCAN+rVV10": 2.14, "RPBE": 2.5}, {"member": "H₂O", "note": "The step is Al–O + H₂O → Al–OH + H–O. In HSE06 and r²SCAN the step between the relaxed ends differs from its name, as O116–H238 also breaks. In HSE06 and r²SCAN the program warned that an end may lie above its minimum, which would make the barrier from it too low. In HSE06 the path passes a well of at least 0.51 eV, so it is more than one step, and only one of its tops was climbed. In HSE06 the path dips at least 0.51 eV under its end on that side of the top, so the barrier from that dip is higher. In r²SCAN the path passes a well of at least 0.54 eV, so it is more than one step, and only one of its tops was climbed. In r²SCAN the path dips at least 0.54 eV under its end on that side of the top, so the barrier from that dip is higher.", "HSE06": 0.21, "HISS": 0.12, "r²SCAN": -0.02, "r²SCAN+rVV10": -0.25, "RPBE": 1.0}], "agreement": {"margin": 0.05, "all methods": {"on_each_member's_sign": {"agree": 1, "disagree": 1}, "on_each_pair's_order": {"agree": 1, "disagree": 0}}, "HISS against HSE06": {"on_each_member's_sign": {"agree": 2, "disagree": 0}, "on_each_pair's_order": {"agree": 1, "disagree": 0}, "mean_difference": -0.025, "mean_absolute_difference_as_percent_of_the_mean_size": 5.5, "mean_absolute_difference_in_changes_between_members_as_percent_of_their_mean_size": 6.7}, "r²SCAN against HSE06": {"on_each_member's_sign": {"agree": 1, "disagree": 0, "too_close_to_tell": 1}, "on_each_pair's_order": {"agree": 1, "disagree": 0}, "mean_difference": -0.095, "mean_absolute_difference_as_percent_of_the_mean_size": 11.4, "mean_absolute_difference_in_changes_between_members_as_percent_of_their_mean_size": 13.8}, "r²SCAN+rVV10 against HSE06": {"on_each_member's_sign": {"agree": 1, "disagree": 1}, "on_each_pair's_order": {"agree": 1, "disagree": 0}, "mean_difference": -0.24, "mean_absolute_difference_as_percent_of_the_mean_size": 20.3, "mean_absolute_difference_in_changes_between_members_as_percent_of_their_mean_size": 22.6}, "RPBE against HSE06": {"on_each_member's_sign": {"agree": 2, "disagree": 0}, "on_each_pair's_order": {"agree": 1, "disagree": 0}, "mean_difference": 0.565, "mean_absolute_difference_as_percent_of_the_mean_size": 47.7, "mean_absolute_difference_in_changes_between_members_as_percent_of_their_mean_size": 23.1}}}]}